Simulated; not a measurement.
{"formula": "In3Se4", "space_group": "R-3m", "property": "core-level shift in X-ray photoemission", "of": {"line": "In 3d", "reference": "indium, in space group 139"}, "method": {"name": "r²SCAN without spin–orbit coupling, with a core electron lifted to the Fermi level on one atom in a supercell of 112 atoms, and the valence electrons relaxed (ΔSCF). Our own script subtracts the reference crystal's result", "program": "VASP 6.6.1", "known_error": "In our tests on 43 lines of metals it missed the measured shifts by 0.3 eV on average, and Pd's and Pt's in intermetallics were about 0.6 too high."}, "notes": ["The sites of In are numbered as the structure lists them, and a value without a site is the mean over its atoms.", "A positive shift is a higher binding energy than the reference's. The initial-state part is from the level's depth in the ground state, and the screening part is positive where the hole is screened less well than in the reference. Satellites, vibrations and surfaces are left out.", "The level's depth is from the crystal's own cell, and the screening part from two runs of the supercell with the same settings, with the hole and without. There the hole's atom is a species of its own, and the others may have softer PAW files.", "The reference was calculated at its measured structure."], "values": {"binding_energy_from_the_fermi_level_eV": 444.18, "binding_energy_shift_eV": 0.28, "initial_state_part_eV": 0.3, "screening_part_eV": -0.02, "binding_energy_from_the_fermi_level_by_site_eV": {"In1": 444.15, "In2": 444.19}, "binding_energy_shift_by_site_eV": {"In1": 0.25, "In2": 0.29}, "initial_state_part_by_site_eV": {"In1": 0.36, "In2": 0.27}, "screening_part_by_site_eV": {"In1": -0.1, "In2": 0.02}, "counted_from": "the Fermi level", "reference_counted_from": "the Fermi level"}, "structure": {"cell": {"a": 3.997, "c": 38.235}, "sites": [["In", "3a", 0, 0, 0], ["In", "6c", 0, 0, 0.4264], ["Se", "6c", 0, 0, 0.1271], ["Se", "6c", 0, 0, 0.2906]], "relaxed_in": "r²SCAN+rVV10", "starting_structure": "a calculated one from the Materials Cloud three-dimensional crystals database, as copied in the data set Massive Atomic Diversity"}, "ground_state": {"method": "r²SCAN+rVV10", "program": "our DFT code", "energy_above_hull_meV_per_atom": 11, "magnetic_order": "none"}, "run_times": {"this_property": ["VASP, r²SCAN ground state with its core levels, 2 runs: 42 s (1 atom, 20×20×20 k-mesh) and 56 s (7 atoms, 675 k-points) on 16 vCPUs.", "VASP, r²SCAN ΔSCF core-level binding energy from a ground state and a core-hole run, 3 runs: from 4.8 min (27 atoms, 75 k-points) to 30 min (112 atoms, 2×2×2 k-mesh) on 16 vCPUs (AMD EPYC), summing to 58 min.", "Together these used 16 vCPU-hours.", "Its runs, timed or not, include those on its reference."]}}